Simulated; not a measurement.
{"formula": "PrCrB4", "space_group": "Pbam", "property": "plasma frequency and Fermi velocity", "method": {"name": "r²SCAN", "program": "Our DFT code and BoltzTraP2 26.3.1", "known_error": "In our tests on 28 metals, its plasma frequencies missed the measured ones by 13% in the median and were mostly too high, most of all in the magnets Fe and FeSn, at 1.7 and 2.6 times the measured."}, "notes": ["BoltzTraP2 interpolated the bands from 378 irreducible k-points. The sums over the Fermi surface are at 300 K, without spin–orbit coupling. The plasma frequency is Drude's, unscreened. All electrons are taken to have one mean free path λ, which isn't calculated. Correlations that make electrons heavier are left out.", "These are the figures of the magnetic order that is given, and can change much with that order.", "The remaining notes are on the crystal's structure and ground state.", "Pr is calculated as trivalent, with its 4f electrons held in the core, so their moment and levels are left out. Its PAW file is pslibrary's, regenerated with an added f projector that was set by agreement with VASP.", "r²SCAN can give a metal moments that are too large, or that the real one lacks, and can choose the wrong order."], "caution": "Some of these results are doubtful; see the notes after them.", "values": {"plasma_frequency_eV": 1.05, "rms_fermi_velocity_1e5_m_per_s": 2.87, "resistivity_times_mean_free_path_1e-16_ohm_m2": 132, "lowest_plasma_frequency_eV": 0.87, "highest_plasma_frequency_eV": 1.26, "resistivity_times_mean_free_path_along_best_axis_1e-16_ohm_m2": 96.0, "resistivity_times_mean_free_path_along_worst_axis_1e-16_ohm_m2": 183}, "structure": {"cell": {"a": 6.087, "b": 11.78, "c": 3.59}, "sites": [["Pr", "4g", 0.1216, 0.1518, 0], ["Cr", "4g", 0.124, 0.4181, 0], ["B", "4h", 0.0249, 0.6874, 0.5], ["B", "4h", 0.1108, 0.5449, 0.5], ["B", "4h", 0.1431, 0.9671, 0.5], ["B", "4h", 0.2242, 0.8178, 0.5]], "relaxed_in": "r²SCAN", "starting_structure": "a calculated one from the Materials Project"}, "ground_state": {"method": "r²SCAN", "program": "our DFT code", "energy_above_hull_meV_per_atom": 0, "magnetic_order_without_4f_moments": "antiferromagnetic"}, "notes_on_the_results": {"notes": ["The plasma frequency is 1.26 eV along c, 0.99 along b and 0.87 along a, with a root mean square of 1.05. On their own k-mesh, these sums have 0.055 states per eV and atom at the Fermi level.", "The resistivity times λ is 96.0 × 10⁻¹⁶ Ω m² along c, 147 along b and 183 along a, with a harmonic mean of 132.", "In this method it has few carriers, whose number rests on a slight overlap of the bands, so these figures are only rough."]}, "run_times": {"this_property": ["Our DFT code, r²SCAN single point with band energies, 5 runs (24 atoms, 360 k-points, spin-polarised): from 55 s (bands at 64 k-points) to 1.9 min (bands at 378 k-points) on 16 vCPUs (AMD EPYC), summing to 6.9 min.", "BoltzTraP2, band interpolation and Boltzmann transport, 3 runs (24 atoms, 8 bands): from 2 s (64 irreducible k-points) to 3 s (378 irreducible k-points) on 4 vCPUs (Intel Xeon), summing to 7 s.", "Together these used 1.9 vCPU-hours."]}}